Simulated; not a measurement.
{"formula": "Hg2As3Br", "space_group": "C2/c", "property": "doping limits", "method": {"name": "r²SCAN+rVV10 supercells of the charged native defects, at one k-point, corrected for their size, and set against HSE06's band edges", "program": "VASP 6.6.1, with our DFT code for the band edges and the permittivity, and pydefect 0.10.1 for the correction", "known_error": "Where two crystals' limits differed by 0.75 eV or more, the one with the lower value had reached the higher measured carrier density in 26 of 26 p-type pairs, mostly against three oxides, and 36 of 47 n-type ones, and in wide gaps the limits can be too hopeful by 0.7 eV or more."}, "notes": ["A limit is the Fermi level at which the first of these native defects costs nothing, and says nothing of whether a dopant dissolves or is shallow. The growth may be as rich in Br as the element is at 0 K, and isn't limited by the hot gas.", "The remaining notes are on the crystal's structure and ground state.", "Without spin–orbit coupling, a narrow gap in r²SCAN+rVV10 of a compound of Sb, Te, Hg or Tl can be too wide as well as too narrow."], "caution": "The crystal's structure or ground state is in some doubt; see the notes after the results.", "structure": {"cell": {"a": 8.121, "b": 9.32, "c": 8.171, "beta": 99.25}, "sites": [["Hg", "8f", 0.2213, 0.1321, 0.1538], ["As", "4e", 0, 0.295, 0.25], ["As", "8f", 0.1292, 0.4387, 0.4855], ["Br", "4e", 0, 0.8653, 0.25]], "relaxed_in": "r²SCAN+rVV10", "starting_structure": "a calculated one from the Materials Project"}, "values": {"host_band_gap_eV": 1.46, "p_type_limit_above_valence_band_eV": null, "n_type_limit_below_conduction_band_eV": 0.02, "growth_for_these_limits": "the best for each doping"}, "ground_state": {"method": "r²SCAN+rVV10", "program": "our DFT code", "energy_above_hull_meV_per_atom": 0, "magnetic_order": "none"}, "notes_on_the_results": {"notes": ["The limits are from vacancies of Hg, As and Br; interstitial Hg, As and Br; the antisites Hg on As, Hg on Br, As on Hg, As on Br, Br on Hg and Br on As. Net charges are in brackets, with any spin. The elements' usual charges are no guide here, so each is taken with its electrons paired at growing charges of both signs, up to one that is too great for it, and beyond 4 only as far as its ions' full charges lead. Unpaired electrons are tried where one of those states has a level for them. A listed state needn't be the defect's stable one anywhere in the gap, and at a high charge may include carriers that the host traps beside it. A defect that rebuilds its bonds in a way that wasn't calculated may cost less, which would make a limit too hopeful. The supercell has 48 atoms, and its images lie 10.6 Å apart. There, at one mean-value k-point, away from Γ, VASP relaxed 168 defect structures with PBEsol, and then, with r²SCAN+rVV10, each defect's best at each charge that it held. A relaxation stops, often at its first step in the second functional, once it is predicted to gain under 4 meV more in the first or 8 meV in the second, and that gain is counted. One that runs out of steps may have up to 50 meV left. The size correction (after Kumagai and Oba) uses a static permittivity of 18 to 21 by axis.", "Aligned by the mean electrostatic potential, HSE06's valence-band top lies 0.14 eV below r²SCAN+rVV10's, and its conduction-band bottom 0.16 eV above r²SCAN+rVV10's, whose gap is 1.16 eV with the supercell's settings. These values leave out spin–orbit coupling, which hardly changes the ground state's gap. The chemical potentials are bounded by the crystal's competing phases, calculated in our DFT code with r²SCAN+rVV10 at 0 K. Any lower form of its own formula is ignored.", "p-type limit: not settled, since the whole cell rearranged around one form of As on Br (4+), which might pin first. The structures that did settle put it at 0.05 eV or more, counted from the valence-band top into the gap. With the Fermi level at that value, Hg on Br (+) costs nothing. This is with chemical potentials, counted from the elements at 0 K, of −0.24 eV for Hg, 0.00 eV for As and −0.76 eV for Br, in equilibrium with elemental As and solid Hg₇As₄Br₆ (structure by analogy). The limit depends on how stable solid Hg₇As₄Br₆ really is, for which only a predicted structure was used.", "In that growth, with the Fermi level at the valence-band top, the formation energies, in the order in which the donors would pin it, are −0.05 eV for Hg on Br (+), 0.19 eV for As on Hg (2+, spin 1/2), 0.12 eV for the Br vacancy (+), 0.43 eV for As on Hg (3+), 0.40 eV for interstitial Hg (2+), 0.89 eV for interstitial As (3+), 0.66 eV for Br on As (2+), 1.13 eV for As on Br (3+, spin 1/2), 1.72 eV for As on Br (4+), 0.91 eV for interstitial As (2+, spin 1/2), 1.63 eV for Hg on As (3+), 0.55 eV for As on Hg (+), 1.19 eV for As on Br (2+), 2.02 eV for interstitial Br (3+), 1.38 eV for Hg on As (2+, spin 1/2), 0.87 eV for interstitial Hg (+, spin 1/2), 1.12 eV for interstitial As (+), 1.14 eV for Br on Hg (+), 1.16 eV for the As vacancy (+), 1.19 eV for Hg on As (+), 1.38 eV for Br on As (+, spin 1/2), 1.53 eV for interstitial Br (+) and 1.98 eV for As on Br (+, spin 1/2). Where a defect costs more at a greater charge, by these energies it never takes that charge with the Fermi level in the gap. For a lower form of the As vacancy (+), a lower form of interstitial Br (3+), Hg on As (5+) and Br on Hg (3+) there is only a rough estimate from PBEsol, by which each would pin the Fermi level later. Hg on Br (+) has 6 Hg at 3.18 to 3.70 Å and 3 As at 3.56 to 3.86 Å, where Br had 6 Hg at 3.15 to 3.49 Å and 3 As at 3.81 to 3.89 Å, and lies 0.3 Å off the site.", "n-type limit: 0.02 eV, counted from the conduction-band bottom into the gap. With the Fermi level there, the Hg vacancy (2−) costs nothing. By HSE06's edges that is too near the edge to tell whether n-type doping is hindered. This is in the growth that favours n-type doping most, with chemical potentials, counted from the elements at 0 K, of 0.00 eV for Hg, 0.00 eV for As and −1.25 eV for Br, in equilibrium with elemental As and elemental Hg.", "In that growth, with the Fermi level at the conduction-band bottom, the formation energies, in the order in which the acceptors would pin it, are −0.04 eV for the Hg vacancy (2−), 0.28 eV for the As vacancy (3−), 0.84 eV for Hg on As (3−), 0.56 eV for As on Br (2−), 0.88 eV for the Hg vacancy (3−, spin 1/2), 0.59 eV for the As vacancy (2−, spin 1/2), 1.23 eV for the Hg vacancy (4−), 1.00 eV for As on Hg (3−), 1.92 eV for Br on As (4−), 2.41 eV for As on Hg (5−), 0.97 eV for Hg on As (2−, spin 1/2), 1.26 eV for As on Hg (2−, spin 1/2), 1.94 eV for Br on As (3−, spin 1/2), 0.66 eV for the Hg vacancy (−, spin 1/2), 0.67 eV for Hg on As (−), 1.48 eV for Br on As (2−), 0.77 eV for the As vacancy (−), 1.08 eV for Br on Hg (−), 1.14 eV for As on Br (−, spin 1/2), 1.22 eV for As on Hg (−), 1.48 eV for interstitial As (−), 1.90 eV for Br on As (−, spin 1/2) and 1.92 eV for interstitial Br (−). Where a defect costs more at a greater charge, by these energies it never takes that charge with the Fermi level in the gap. Around the Hg vacancy (2−), its 3 nearest As (at first 2.54 to 3.07 Å away) move by 0.1 to 0.4 Å inwards.", "The Hg vacancy (2+), the As vacancy (3+), the Br vacancy (3+), the Br vacancy (2+), interstitial Hg (4+), interstitial Hg (3+), interstitial Br (2+), Hg on Br (3+), Hg on Br (2+), Br on As (4+) and Br on As (3+) are left out, since each doesn't hold that charge here, and takes electrons from the valence band or from distant atoms. The Br vacancy (−), interstitial Hg (2−), interstitial Hg (−), interstitial As (3−), interstitial As (2−), interstitial Br (3−), interstitial Br (2−), Hg on Br (−), As on Hg (4−), As on Br (4−), As on Br (3−), Br on Hg (3−) and Br on Hg (2−) are left out, since each doesn't hold that charge here, and gives electrons to the conduction band or to distant atoms. Whether a defect holds a charge was tested only in PBEsol or r²SCAN, so a state that is left out might be held with the Fermi level between r²SCAN's band edge and HSE06's. The n-type limit lies beyond r²SCAN's own band edge, so such a state could pin the Fermi level sooner. A hole or an electron in a wide orbital that is made of a band's own states is taken to move with that band's edge from r²SCAN to HSE06. The formation energies above include that change, which is 0.28 eV for Hg on As (3+), 0.14 eV for Hg on As (2+, spin 1/2), 0.28 eV for As on Hg (3+), 0.28 eV for As on Br (4+), 0.31 eV for the Hg vacancy (4−), 0.16 eV for the Hg vacancy (3−, spin 1/2) and 0.31 eV for As on Hg (5−).", "The remaining notes are on the crystal's structure and ground state.", "Learned potentials relaxed some other structures of this formula and put them higher, and DFT didn't calculate them, so one may still be lower."]}, "run_times": {"this_property": ["Our DFT code, r²SCAN single point, 2 runs (12 atoms): 11 s (32 k-points) and 27 s (147 k-points) on 4 vCPUs (AMD EPYC).", "Our DFT code, r²SCAN single point with band energies, 3 runs (12 atoms, 32 k-points): from 8 s (bands at 55 k-points) to 11 s (bands at 72 k-points) on 16 vCPUs (AMD EPYC), summing to 28 s.", "Our DFT code, HSE06 single point with band energies (12 atoms, 63 k-points, bands at 8 k-points): 3.6 min on 16 vCPUs (AMD EPYC).", "Our DFT code, r²SCAN single point with band energies (12 atoms, 75 k-points, bands at 4 k-points): 18 s on 4 vCPUs (Intel Xeon).", "Our DFT code, r²SCAN DFPT Γ-point phonons, permittivity and Born charges with their ground state (12 atoms, 75 k-points, further k-points of its own for the field's response): 3.1 min on 16 vCPUs (Intel Xeon).", "pydefect, finite-size charge corrections, 214 runs: 1 to 3 s each on 4 vCPUs, summing to 7.8 min.", "Its runs, timed or not, include those on the perfect crystal, and any on an element, but not those behind its hull of competing phases."]}}